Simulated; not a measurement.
{"formula": "RbSrPuCl6", "space_group": "P-31c", "property": "effective masses", "method": {"name": "r²SCAN+rVV10 without spin–orbit coupling or phonons, as the bare bands' conductivity masses, averaged over each edge's carriers at 300 K", "program": "The DFT code and BoltzTraP2 26.3.1"}, "notes": ["A carrier's mass is the harmonic mean over directions.", "The distance to the next band is the least at one k-point, among the states within 0.1 eV of the edge.", "The masses are averaged over magnetic domains.", "A density-of-states mass is that of one band with both spins which would hold as many carriers.", "The moments are held in their order, which a real crystal may have lost at 300 K. Another order, even of nearly the same energy, can halve or double a heavy mass.", "Values are capped at 50 mₑ. A heavier mass is only rough, and the interpolation's noise can make it far too light.", "In reality an actinide's 5f bands are much changed by spin–orbit coupling and by correlation, which are left out, so the figures for any edge that is made of them are only a rough guide.", "The remaining notes are on the crystal's structure and ground state.", "A partly filled 5f shell has several states in r²SCAN, and a calculation can end in one that is up to 0.1 eV per atom above the lowest, with another gap and another ranking of the magnetic orders.", "r²SCAN puts the filled 5f levels of plutonium too high and the empty ones too low, so the real gap may be much wider than r²SCAN's, as it was by 1.5 to 2 eV in our tests of three dioxides.", "With spin–orbit coupling a gap in r²SCAN+rVV10 is usually too narrow, so it needn't be nearer the real one than the gap without.", "r²SCAN+rVV10 can choose the wrong magnetic order, or give one to a crystal that really has none."], "caution": "Some of these results are doubtful; see the notes after them.", "values": {"electron_mass_mₑ": "over 50", "electron_masses_by_direction_mₑ": {"in the ab plane": "over 50", "along c": "over 50"}, "electron_density_of_states_mass_mₑ": 18, "effective_density_of_conduction_states_at_300_K_per_cm3": 1.9e+21, "conduction_bottom_at": "M", "distance_to_the_next_conduction_band_of_its_spin_eV": 0.0, "distance_to_the_conduction_bottom_of_the_other_spin_eV": 1.65, "hole_mass_mₑ": "over 50", "hole_masses_by_direction_mₑ": {"in the ab plane": "over 50", "along c": "over 50"}, "hole_density_of_states_mass_mₑ": 24, "effective_density_of_valence_states_at_300_K_per_cm3": 2.9e+21, "valence_top_at": "L", "distance_to_the_next_valence_band_of_its_spin_eV": 0.0, "distance_to_the_valence_top_of_the_other_spin_eV": 2.62}, "structure": {"cell": {"a": 7.451, "c": 12.915}, "sites": [["Rb", "2b", 0, 0, 0], ["Sr", "2c", "1/3", "2/3", 0.25], ["Pu", "2d", "2/3", "1/3", 0.25], ["Cl", "12i", 0.0158, 0.3779, 0.6324]], "relaxed_in": "r²SCAN+rVV10", "starting_structure": "a calculated one from the Alexandria database"}, "ground_state": {"method": "r²SCAN+rVV10", "program": "dft", "energy_above_hull_meV_per_atom": 77, "magnetic_order": "ferromagnetic", "kind_of_order_is_decided_in_this_method": false}, "notes_on_the_results": {"notes": ["Electrons, whose edge lies at M: 140 mₑ in the ab plane and 1500 along c, with a harmonic mean of 210. Their density-of-states mass, that of one band with both spins which would hold as many carriers as all their valleys do, is 17.9 mₑ. At the edge's own wavevector, the next band of its spin lies 0.01 eV higher. Among the states within 0.1 eV of the edge, that vertical distance falls to zero. The other spin's edge lies about 1.65 eV higher.", "The valence band comes within 0.02 eV of its top at M too.", "Holes, whose edge lies at L: 5900 mₑ in the ab plane and 5400 along c, with a harmonic mean of 5700. Their band comes within 0.02 eV of that edge at M, where the gap counts as direct. Their density-of-states mass, that of one band with both spins which would hold as many carriers as all their valleys do, is 23.6 mₑ. Two bands of one spin meet at the edge, to within 5 meV. The other spin's edge lies about 2.62 eV lower.", "The gap of these bands, 1.13 eV, is well under HSE06's, 3.70, so their edges may be other states than the real ones, or have other shapes.", "The interpolation failed our checks on a uniform k-mesh of 108 points, so these masses are from one of 256, with any finer points near the band edges.", "The remaining notes are on the crystal's structure and ground state.", "The ground state's moments on plutonium are the spins alone, without the orbital moments that spin–orbit coupling brings. The real moments on plutonium, and their order, may be quite different, or they may vanish.", "The magnetic order is undecided, since the lowest states are too close to rank with confidence. The spins lie 7.4 Å or more apart and hardly couple, so they would be paramagnetic at all but the lowest temperatures.", "A distortion to a lower symmetry strains the crystal by up to 0.4% and shifts atoms by up to 0.03 Å, which is averaged out in the structure that is given."], "on_the_method": {"known_error": "We have no test on magnets or on bands as narrow as its electrons' and holes', whose masses depend strongly on the functional, and whose real carriers often hop as small polarons."}}, "run_times": {"this_property": ["r²SCAN+rVV10 single point with band energies, 8 runs (18 atoms, 60 k-points, spin-polarised): from 2.0 min (bands at 40 k-points) to 7.3 min (bands at 320 k-points) on 16 vCPUs (Intel Xeon), summing to 32 min.", "BoltzTraP2, band interpolation and Boltzmann transport, 2 runs (18 atoms, 10 bands): 3 s (78 irreducible k-points) and 4 s (34 irreducible k-points) on 4 vCPUs (AMD EPYC).", "Together these used 8.7 vCPU-hours."]}}